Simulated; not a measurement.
{"material": "amorphous Sc₁O₁.₂₉N₀.₁₄ on monolayer MoS₂", "family": "amorphous insulators on monolayer channels", "design": {"channel": "MoS2", "host": "Sc", "guest": null, "share": 0.2, "nitrogen": 0.1}, "what": "one periodic stack of amorphous Sc₁O₁.₂₉N₀.₁₄ and monolayer MoS₂, with two interfaces", "formula": "Mo12Sc49H8N7O67S24", "method": "A stack is periodic, with one perfect trigonal prismatic sheet of 12 formula units between the two faces of a film of the insulator. The film was melted and quenched alone by the learned potential PET-MAD, with every mass set to 25 u, and four hydrogens on each face, which extra anions balance (two H₂O in an oxide). Restraints kept it within 21 Å, the anions apart, and each hydrogen on an anion near its face. That potential, with D3's dispersion, laid the sheet on the film and set the stack's height. Then r²SCAN+rVV10 relaxed its atoms for up to about eight steps at Γ, and r²SCAN at one other k-point lined up the sheet and the film's middle by the potentials at their atoms. The insulator's edges are medians over 6 cells of the glass alone, which PET-MAD quenched and r²SCAN relaxed. They are from PBE0 with 1/ε∞ of exact exchange, in one snapshot of PET-MAD's zero-point and 300 K vibrations. The sheet is cut from the 2H crystal, as r²SCAN+rVV10 relaxes that. Its edges are the free sheet's in HSE06, each moved as spin–orbit coupling moves r²SCAN's. The code is our DFT code, but for the crystal, the spin–orbit shifts and the glass's ε∞, which are VASP's.", "check_against_measurements": {"summary": "This method failed its check, against 20 barriers for holes by photoemission on MoS₂ and WS₂ of one or more layers. A change of insulator was 1.31 eV off (root mean square), where 0.5 was allowed and predicting no change gives 1.28. The values were 1.0 eV off, and the worst, one each of TiO₂ and ZnO, 2.5 eV. Three changes of channel on silica were 0.95 eV off, against 0.57. Six conduction edges by internal photoemission were from 0.4 eV too low to 1.4 eV too high. These figures are from before hydrogen was tethered to the anions in the melt. The channel's gap, which the barrier for electrons subtracts, is unchecked, as are the density, the permittivity and the bonds.", "properties": {}}, "caveats": ["The barriers rest on the dipoles of the film's faces, which the potential and the assumed amount of hydrogen set, and the standard errors leave that out. The potential feels no long-range field, and nothing keeps a film unpolarised. So a stack's barriers are for the film's middle, between faces whose own can differ by 2 eV. An insulator that is grown on a sheet may meet it quite differently, and its screening of the sheet's gap isn't included.", "A stack has a gap if r²SCAN gives it over 0.3 eV at its one k-point. The others are averaged in, and the mean is unsound if they are the majority.", "By our own rule, a cell is partly crystallised if its cations' strongest Bragg peak is over half a perfect crystal's. Glassy ones have 0.15 to 0.4 of it, and some lie between.", "The hybrid's gaps of these glasses can miss those of real films by about 2 eV either way. Silica's is 9.9 eV against a measured 8.9 (Afanas'ev and Stesmans, 2000).", "The quick quench leaves defects in some films, such as molecules of water, or silicon with under four anions."], "this_stack": {"electron_barrier_ev": 2.822, "hole_barrier_ev": 0.145, "r2scan_gap_at_one_k_point_ev": 1.197}, "mean_of_all_stacks": {"electron_barrier_ev": 2.758, "hole_barrier_ev": 0.209, "percent_with_a_gap": 100.0}, "partly_crystallised": false, "strongest_bragg_peak_of_the_cations": 0.309, "closest_pair_across_without_hydrogen": {"atoms": "S–O", "angstrom": 2.8}, "hydrogens_on_no_anion": 0, "oxygens_with_two_or_more_hydrogens": 0, "quench_ps": 15.0, "structure_from_learned_potential": {"lattice_angstrom": [[11.0, 0.0, 0.0], [-5.5, 9.526, 0.0], [0.0, 0.0, 22.427]], "sites_fractional": [["Mo", 0.1616, 0.6487, 0.0616], ["S", 0.8264, 0.3139, 0.9904], ["S", 0.83, 0.3191, 0.1262], ["Mo", 0.328, 0.9812, 0.0629], ["S", 0.9966, 0.6495, 0.9909], ["S", 0.9924, 0.6472, 0.1297], ["Mo", 0.1613, 0.147, 0.0616], ["S", 0.8275, 0.8143, 0.9908], ["S", 0.8268, 0.8134, 0.1286], ["Mo", 0.3284, 0.4805, 0.0623], ["S", 0.9961, 0.1472, 0.9905], ["S", 0.9958, 0.1493, 0.1291], ["Mo", 0.4944, 0.8152, 0.0624], ["S", 0.163, 0.483, 0.9918], ["S", 0.1587, 0.4796, 0.131], ["Mo", 0.4946, 0.3142, 0.0623], ["S", 0.1629, 0.9814, 0.9926], ["S", 0.1587, 0.98, 0.1309], ["Mo", 0.6602, 0.6468, 0.0605], ["S", 0.3283, 0.3123, 0.9936], ["S", 0.3277, 0.3136, 0.1318], ["Mo", 0.8285, 0.9818, 0.0604], ["S", 0.4945, 0.6502, 0.9931], ["S", 0.4957, 0.6483, 0.1312], ["Mo", 0.6596, 0.1469, 0.0612], ["S", 0.329, 0.8159, 0.9929], ["S", 0.327, 0.8137, 0.1322], ["Mo", 0.8267, 0.4837, 0.0589], ["S", 0.4934, 0.1475, 0.9928], ["S", 0.496, 0.1489, 0.1323], ["Mo", 0.9947, 0.8147, 0.0604], ["S", 0.6572, 0.4794, 0.9906], ["S", 0.6622, 0.4824, 0.1302], ["Mo", 0.9959, 0.3139, 0.0593], ["S", 0.6597, 0.9812, 0.9922], ["S", 0.6623, 0.9822, 0.1306], ["O", 0.1885, 0.6537, 0.6752], ["O", 0.3465, 0.6649, 0.7836], ["Sc", 0.3627, 0.2693, 0.3068], ["Sc", 0.6104, 0.9792, 0.3912], ["O", 0.3798, 0.936, 0.6305], ["O", 0.7994, 0.5175, 0.518], ["Sc", 0.9429, 0.868, 0.6594], ["O", 0.368, 0.4753, 0.882], ["Sc", 0.5821, 0.8326, 0.6129], ["Sc", 0.1953, 0.4755, 0.7616], ["O", 0.4398, 0.6697, 0.6597], ["N", 0.3992, 0.9093, 0.4072], ["O", 0.8072, 0.7831, 0.4873], ["Sc", 0.1796, 0.7802, 0.597], ["O", 0.73, 0.7688, 0.6287], ["O", 0.1788, 0.8397, 0.3155], ["Sc", 0.0337, 0.8541, 0.4929], ["Sc", 0.1017, 0.9726, 0.2971], ["O", 0.0122, 0.3538, 0.3168], ["O", 0.6402, 0.7826, 0.3788], ["N", 0.7709, 0.6021, 0.7348], ["Sc", 0.5068, 0.5829, 0.3512], ["O", 0.5459, 0.4463, 0.6493], ["O", 0.9697, 0.9182, 0.7474], ["Sc", 0.9275, 0.4747, 0.5682], ["O", 0.9919, 0.7967, 0.5787], ["O", 0.5621, 0.5452, 0.5309], ["Sc", 0.6876, 0.3837, 0.4535], ["Sc", 0.3553, 0.0476, 0.456], ["O", 0.9386, 0.966, 0.2495], ["Sc", 0.1413, 0.1542, 0.5629], ["O", 0.1187, 0.85, 0.6844], ["O", 0.6716, 0.1799, 0.4399], ["Sc", 0.0863, 0.3711, 0.5092], ["O", 0.8668, 0.9747, 0.8378], ["Sc", 0.0336, 0.1111, 0.7792], ["Sc", 0.9119, 0.1765, 0.6398], ["O", 0.2396, 0.1464, 0.7448], ["N", 0.1665, 0.6102, 0.3972], ["Sc", 0.6759, 0.1634, 0.2707], ["O", 0.7856, 0.2591, 0.6793], ["O", 0.8537, 0.1859, 0.2307], ["O", 0.012, 0.4722, 0.763], ["N", 0.5053, 0.9434, 0.2888], ["O", 0.025, 0.3689, 0.6045], ["O", 0.5732, 0.8522, 0.856], ["Sc", 0.7632, 0.6558, 0.5575], ["Sc", 0.3545, 0.3277, 0.6963], ["O", 0.1474, 0.1968, 0.3088], ["Sc", 0.5234, 0.1467, 0.7895], ["N", 0.8449, 0.6762, 0.3126], ["O", 0.1604, 0.0668, 0.8501], ["O", 0.8854, 0.1258, 0.7348], ["Sc", 0.291, 0.7254, 0.4713], ["O", 0.7169, 0.0506, 0.5954], ["O", 0.5456, 0.2261, 0.3184], ["O", 0.235, 0.8759, 0.5103], ["O", 0.2615, 0.3558, 0.5323], ["Sc", 0.0104, 0.6462, 0.3554], ["O", 0.0613, 0.2889, 0.4239], ["Sc", 0.5967, 0.1089, 0.6445], ["O", 0.894, 0.3449, 0.492], ["O", 0.6551, 0.7659, 0.7651], ["Sc", 0.4965, 0.3311, 0.573], ["Sc", 0.8322, 0.7553, 0.8014], ["Sc", 0.3172, 0.2969, 0.8332], ["Sc", 0.195, 0.4505, 0.3642], ["O", 0.5834, 0.9435, 0.701], ["O", 0.7047, 0.3479, 0.7714], ["O", 0.0173, 0.0642, 0.6365], ["Sc", 0.6266, 0.4562, 0.8118], ["Sc", 0.5048, 0.6493, 0.831], ["O", 0.3506, 0.5937, 0.3119], ["Sc", 0.7022, 0.4028, 0.6817], ["Sc", 0.993, 0.6289, 0.7249], ["O", 0.3145, 0.187, 0.6157], ["N", 0.4531, 0.4571, 0.7696], ["O", 0.1362, 0.305, 0.8114], ["N", 0.1541, 0.6036, 0.5472], ["O", 0.8893, 0.5473, 0.643], ["O", 0.0167, 0.7351, 0.8049], ["O", 0.2817, 0.094, 0.3801], ["Sc", 0.9413, 0.1319, 0.2958], ["O", 0.9685, 0.1632, 0.5369], ["O", 0.9913, 0.7594, 0.4177], ["O", 0.6987, 0.9586, 0.4653], ["O", 0.3267, 0.3623, 0.3843], ["O", 0.1522, 0.0642, 0.4857], ["Sc", 0.4219, 0.4296, 0.4656], ["Sc", 0.1532, 0.9236, 0.7844], ["O", 0.6821, 0.1213, 0.8132], ["Sc", 0.5985, 0.747, 0.4765], ["Sc", 0.1378, 0.1547, 0.4051], ["O", 0.7814, 0.3801, 0.2566], ["O", 0.409, 0.6012, 0.4399], ["O", 0.9693, 0.9885, 0.368], ["Sc", 0.3033, 0.7427, 0.3293], ["O", 0.5039, 0.1923, 0.7004], ["O", 0.6137, 0.5008, 0.4063], ["O", 0.5209, 0.4607, 0.287], ["Sc", 0.6911, 0.4525, 0.3159], ["Sc", 0.306, 0.0424, 0.6778], ["O", 0.7752, 0.1278, 0.3422], ["O", 0.4803, 0.7776, 0.537], ["O", 0.6365, 0.2777, 0.5914], ["Sc", 0.6994, 0.9631, 0.7801], ["Sc", 0.2356, 0.5369, 0.6215], ["O", 0.2903, 0.0891, 0.2601], ["Sc", 0.7715, 0.1276, 0.5112], ["Sc", 0.8816, 0.3022, 0.3966], ["Sc", 0.3816, 0.0218, 0.3213], ["O", 0.1033, 0.6067, 0.2673], ["Sc", 0.3776, 0.7964, 0.7167], ["Sc", 0.8297, 0.7866, 0.387], ["O", 0.2156, 0.3892, 0.6841], ["O", 0.3449, 0.9523, 0.7623], ["O", 0.4715, 0.2649, 0.4853], ["Sc", 0.6052, 0.6247, 0.7002], ["Sc", 0.8433, 0.281, 0.7655], ["O", 0.4783, 0.26, 0.844], ["O", 0.8288, 0.4478, 0.382], ["O", 0.6797, 0.6269, 0.8582], ["Sc", 0.9617, 0.402, 0.2383], ["H", 0.8357, 0.7071, 0.2707], ["H", 0.8964, 0.9297, 0.2113], ["H", 0.5342, 0.8912, 0.2596], ["H", 0.1102, 0.6818, 0.2427], ["H", 0.8443, 0.9872, 0.8779], ["H", 0.3134, 0.474, 0.9158], ["H", 0.1223, 0.0349, 0.8895], ["H", 0.5425, 0.8955, 0.8848]]}, "structure_after_r2scan": {"lattice_angstrom": [[11.0, 0.0, 0.0], [-5.5, 9.526, 0.0], [0.0, 0.0, 22.427]], "sites_fractional": [["Mo", 0.1576, 0.6401, 0.0588], ["S", 0.8227, 0.3049, 0.9875], ["S", 0.8272, 0.3117, 0.1249], ["Mo", 0.3249, 0.9727, 0.0604], ["S", 0.993, 0.6417, 0.9879], ["S", 0.9891, 0.6384, 0.1277], ["Mo", 0.1578, 0.1387, 0.0594], ["S", 0.824, 0.8062, 0.9888], ["S", 0.823, 0.8045, 0.1272], ["Mo", 0.3251, 0.4727, 0.0597], ["S", 0.9918, 0.1381, 0.9882], ["S", 0.9919, 0.1415, 0.1274], ["Mo", 0.4914, 0.8065, 0.0602], ["S", 0.1599, 0.4745, 0.9893], ["S", 0.155, 0.4712, 0.1285], ["Mo", 0.4916, 0.3056, 0.0596], ["S", 0.1594, 0.9726, 0.99], ["S", 0.1562, 0.9715, 0.1293], ["Mo", 0.6565, 0.6386, 0.0583], ["S", 0.3246, 0.3048, 0.9905], ["S", 0.3246, 0.3054, 0.1296], ["Mo", 0.8248, 0.9736, 0.0588], ["S", 0.4908, 0.6412, 0.9903], ["S", 0.4919, 0.639, 0.1295], ["Mo", 0.6578, 0.1397, 0.0593], ["S", 0.3258, 0.8075, 0.9901], ["S", 0.3232, 0.8048, 0.1299], ["Mo", 0.8239, 0.4747, 0.0563], ["S", 0.4905, 0.1384, 0.9901], ["S", 0.4924, 0.14, 0.1301], ["Mo", 0.9912, 0.8062, 0.0585], ["S", 0.6543, 0.4716, 0.9879], ["S", 0.6594, 0.4737, 0.128], ["Mo", 0.9913, 0.3058, 0.0569], ["S", 0.6572, 0.9732, 0.9901], ["S", 0.659, 0.9738, 0.1294], ["O", 0.1903, 0.6544, 0.6767], ["O", 0.3478, 0.6675, 0.7847], ["Sc", 0.364, 0.2704, 0.3082], ["Sc", 0.6135, 0.9829, 0.3932], ["O", 0.3809, 0.9366, 0.633], ["O", 0.8019, 0.5215, 0.519], ["Sc", 0.9447, 0.8723, 0.6605], ["O", 0.3629, 0.4779, 0.8835], ["Sc", 0.5848, 0.8354, 0.6143], ["Sc", 0.195, 0.4804, 0.7593], ["O", 0.4417, 0.6726, 0.6611], ["N", 0.4001, 0.911, 0.408], ["O", 0.81, 0.7849, 0.4881], ["Sc", 0.1801, 0.7823, 0.5985], ["O", 0.7322, 0.7714, 0.6304], ["O", 0.1816, 0.8395, 0.3151], ["Sc", 0.036, 0.8554, 0.4944], ["Sc", 0.1025, 0.9705, 0.2985], ["O", 0.011, 0.3541, 0.3164], ["O", 0.643, 0.7862, 0.3798], ["N", 0.7724, 0.6036, 0.7369], ["Sc", 0.5082, 0.5857, 0.3528], ["O", 0.5499, 0.4494, 0.6498], ["O", 0.9703, 0.9217, 0.7485], ["Sc", 0.9277, 0.4759, 0.5694], ["O", 0.9946, 0.8, 0.5806], ["O", 0.5645, 0.5466, 0.5313], ["Sc", 0.691, 0.3858, 0.4544], ["Sc", 0.354, 0.0488, 0.4562], ["O", 0.9547, 0.9768, 0.2435], ["Sc", 0.1431, 0.1585, 0.5634], ["O", 0.1204, 0.8534, 0.6869], ["O", 0.6749, 0.1815, 0.4393], ["Sc", 0.0875, 0.3752, 0.5093], ["O", 0.8683, 0.9776, 0.8387], ["Sc", 0.0354, 0.1155, 0.7796], ["Sc", 0.9142, 0.1812, 0.6408], ["O", 0.2418, 0.1503, 0.7454], ["N", 0.1689, 0.6107, 0.398], ["Sc", 0.6778, 0.1646, 0.2726], ["O", 0.7867, 0.2617, 0.6809], ["O", 0.8526, 0.1864, 0.2295], ["O", 0.0105, 0.4744, 0.7639], ["N", 0.5073, 0.9472, 0.2887], ["O", 0.0266, 0.3717, 0.6052], ["O", 0.5776, 0.8546, 0.8585], ["Sc", 0.765, 0.6583, 0.5589], ["Sc", 0.3565, 0.3302, 0.6961], ["O", 0.1488, 0.2018, 0.3095], ["Sc", 0.5231, 0.1507, 0.7907], ["N", 0.8488, 0.6817, 0.3137], ["O", 0.1603, 0.0727, 0.8505], ["O", 0.8855, 0.1283, 0.736], ["Sc", 0.2935, 0.7286, 0.4732], ["O", 0.7187, 0.0537, 0.5969], ["O", 0.5461, 0.2274, 0.319], ["O", 0.2374, 0.8786, 0.512], ["O", 0.2618, 0.3597, 0.5325], ["Sc", 0.0133, 0.6478, 0.3572], ["O", 0.0613, 0.2906, 0.4243], ["Sc", 0.5983, 0.1112, 0.6462], ["O", 0.8942, 0.3483, 0.4924], ["O", 0.6569, 0.7677, 0.7662], ["Sc", 0.5007, 0.3332, 0.5738], ["Sc", 0.8339, 0.7587, 0.8032], ["Sc", 0.3185, 0.3011, 0.833], ["Sc", 0.1949, 0.4496, 0.3631], ["O", 0.5857, 0.9454, 0.7018], ["O", 0.7038, 0.3483, 0.7728], ["O", 0.0201, 0.0687, 0.6378], ["Sc", 0.6292, 0.4599, 0.8125], ["Sc", 0.5047, 0.6516, 0.8314], ["O", 0.3525, 0.5961, 0.3126], ["Sc", 0.7054, 0.4068, 0.6828], ["Sc", 0.9946, 0.6329, 0.7262], ["O", 0.3172, 0.1901, 0.616], ["N", 0.4558, 0.4608, 0.7698], ["O", 0.1392, 0.3113, 0.8107], ["N", 0.1543, 0.6058, 0.5481], ["O", 0.8924, 0.5512, 0.6442], ["O", 0.0181, 0.7406, 0.8066], ["O", 0.2787, 0.0927, 0.3795], ["Sc", 0.9442, 0.1326, 0.2952], ["O", 0.9701, 0.1674, 0.5375], ["O", 0.9976, 0.7672, 0.4175], ["O", 0.7001, 0.9605, 0.4672], ["O", 0.3266, 0.3628, 0.3852], ["O", 0.1522, 0.066, 0.4862], ["Sc", 0.4233, 0.43, 0.4666], ["Sc", 0.155, 0.9284, 0.7852], ["O", 0.6787, 0.1198, 0.814], ["Sc", 0.6003, 0.7485, 0.4777], ["Sc", 0.1371, 0.156, 0.4056], ["O", 0.7803, 0.3813, 0.2558], ["O", 0.414, 0.6029, 0.4399], ["O", 0.9677, 0.9921, 0.3663], ["Sc", 0.3079, 0.7458, 0.3316], ["O", 0.5045, 0.1949, 0.7012], ["O", 0.6148, 0.5, 0.4067], ["O", 0.5227, 0.4625, 0.2882], ["Sc", 0.6926, 0.4549, 0.3168], ["Sc", 0.3072, 0.0456, 0.6782], ["O", 0.7777, 0.1276, 0.342], ["O", 0.4808, 0.7778, 0.5383], ["O", 0.6416, 0.2808, 0.5921], ["Sc", 0.7011, 0.9653, 0.78], ["Sc", 0.2396, 0.5403, 0.6209], ["O", 0.2895, 0.0899, 0.2604], ["Sc", 0.7737, 0.1303, 0.5127], ["Sc", 0.8819, 0.3021, 0.3972], ["Sc", 0.3827, 0.0232, 0.321], ["O", 0.1023, 0.606, 0.267], ["Sc", 0.3782, 0.8, 0.7174], ["Sc", 0.8324, 0.7909, 0.3885], ["O", 0.2176, 0.3914, 0.6835], ["O", 0.3469, 0.9561, 0.7638], ["O", 0.4733, 0.2657, 0.4858], ["Sc", 0.6054, 0.6271, 0.7011], ["Sc", 0.8427, 0.2826, 0.7673], ["O", 0.4794, 0.2657, 0.8462], ["O", 0.8314, 0.4497, 0.3821], ["O", 0.6778, 0.6288, 0.86], ["Sc", 0.9609, 0.4034, 0.2389], ["H", 0.8334, 0.705, 0.2712], ["H", 0.8808, 0.9078, 0.2189], ["H", 0.5423, 0.8924, 0.2642], ["H", 0.1124, 0.6881, 0.2468], ["H", 0.8387, 0.9871, 0.878], ["H", 0.2778, 0.4739, 0.8974], ["H", 0.115, 0.0405, 0.8887], ["H", 0.5312, 0.8991, 0.8768]]}, "definitions": "The barrier for holes is the channel's valence edge less the insulator's, and that for electrons is the insulator's conduction edge less the channel's. By our own rule, the glass's valence edge passes over one filled level for every 20 anions, which in oxides usually puts it 0.2 to 0.7 eV under the highest, and with nitrogen can put it further. Its conduction edge passes over up to as many empty levels that are spread over fewer than ten atoms.", "run_times": ["r²SCAN and HSE06 on the channel in our DFT code, 2 runs (3 to 12 atoms): 8 to 30 s each on 16 vCPUs (AMD EPYC, Intel Xeon).", "melt, quench and vibrations of the glass with PET-MAD, 6 runs (107 atoms): 2,250 to 2,379 s each on 4 vCPUs (AMD EPYC).", "r²SCAN relaxation of the glass in our DFT code, 6 runs (107 atoms): 133 to 619 s each on 16 vCPUs (AMD EPYC, Intel Xeon).", "levels of the glass in our DFT code, once with HSE06 and twice with dielectric-dependent PBE0, 6 runs (107 atoms): 190 to 621 s each on 16 vCPUs (AMD EPYC, Intel Xeon).", "melt and quench of the film with PET-MAD, 16 runs (131 atoms): 972 to 2,315 s each on 4 vCPUs (AMD EPYC, Intel Xeon).", "relaxation of the sheet on the film with PET-MAD and D3, 16 runs (167 atoms): 292 to 710 s each on 4 vCPUs (AMD EPYC, Intel Xeon).", "r²SCAN+rVV10 relaxation of the stack in our DFT code, 16 runs (167 atoms): 60 to 296 s each on 16 vCPUs (AMD EPYC, Intel Xeon)."]}